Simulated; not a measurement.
{"formula": "PbCu(SO4)(OH)2", "space_group": "P2_1/m", "property": "refractive index and optical absorption", "method": {"name": "r²SCAN+rVV10 by independent particles, moved to HSE06's gap, without excitons, local fields, phonons or spin–orbit coupling", "program": "dft", "known_error": "We have no test on magnets, and in our tests on 54 other crystals with direct gaps over 1.2 eV, it missed the refractive index measured below the gap by 3% on average."}, "notes": ["The onsets share the error of HSE06's gap. In our tests on nine magnetic oxides of copper, HSE06's gap was always wider than the measured one, by 1.4 eV on average.", "Coordinates of k are in the reciprocal axes of the conventional cell.", "The remaining notes are on the crystal's structure and ground state.", "r²SCAN binds monovalent Cu in oxides too weakly against divalent Cu and the metal, by about 0.1 eV for each Cu atom in our test against measurement. So it makes Cu₂O unstable against CuO and Cu, though the real one is stable.", "A non-collinear magnetic order, of which none was calculated, may be lower.", "Without a U, the gap in r²SCAN+rVV10 of a compound with moments on an open d shell can be several times too narrow.", "r²SCAN+rVV10 can choose the wrong magnetic order, or give one to a crystal that really has none."], "caution": "Some of these results are doubtful; see the notes after them.", "values": {"refractive_index_at_long_wavelengths": 1.76, "electronic_permittivity": 3.11, "refractive_index_at_589_nm": 1.78, "refractive_index_at_589_nm_by_polarisation": {"at 33° from a": 1.76, "along b": 1.79, "at 18° from c": 1.79}, "birefringence_at_long_wavelengths": 0.027, "birefringence_at_589_nm": 0.03, "abbe_number": 57, "onset_of_direct_absorption_at_1_per_μm_eV": 5.47, "onset_above_band_gap_eV": 1.62, "onset_of_direct_absorption_at_10_per_μm_eV": 7.12, "direct_absorption_at_589_nm_per_μm": 0, "efficiency_of_an_ideal_solar_cell_0.5_μm_thick_by_direct_absorption_percent": 0.0}, "measured": ["Measured: refractive index 1.83 (linarite, at 589 nm, birefringent, single value).", "Measured: size of the birefringence 0.05 (linarite)."], "structure": {"cell": {"a": 4.628, "b": 5.59, "c": 9.799, "beta": 105.2}, "sites": [["Pb", "2e", 0.0129, 0.25, 0.3434], ["Cu", "2a", 0, 0, 0], ["H", "2e", 0.2464, 0.25, 0.8635], ["H", "2e", 0.6042, 0.25, 0.0555], ["S", "2e", 0.5418, 0.25, 0.6681], ["O", "2e", 0.2191, 0.25, 0.6667], ["O", "2e", 0.2548, 0.25, 0.9639], ["O", "2e", 0.5743, 0.25, 0.5229], ["O", "2e", 0.8268, 0.25, 0.095], ["O", "4f", 0.3179, 0.5325, 0.2534]], "relaxed_in": "r²SCAN+rVV10", "starting_structure": "a measured one from the Crystallography Open Database"}, "ground_state": {"method": "r²SCAN+rVV10", "program": "dft", "energy_above_hull_meV_per_atom": 10, "magnetic_order": "ferromagnetic", "kind_of_order_is_decided_in_this_method": false}, "notes_on_the_results": {"notes": ["Every transition is moved up by 2.83 eV, which makes the least direct gap 5.01 eV, as in HSE06. The band gap in HSE06 is 3.85 eV, and without a phonon or the flip of a spin nothing is absorbed between the two.", "The transition across r²SCAN+rVV10's least direct gap, at a point near k = (0.5, 0.44, 0), is weak: its Kane energy 2|p|²/m is 0.02 eV, as a mean over polarisations. That is summed over the 2 transitions within about 0.03 eV of the lowest. The first transition at that point whose mean Kane energy is 1 eV or more lies 2.83 eV higher.", "Direct absorption that is under 1 per μm, but can still matter in a thick piece, begins at the least direct gap of 5.01 eV.", "Some polarisation reaches 1 per μm at 5.01 eV, but from 5.15 to 5.46 eV none does, and only at 5.59 eV do they all. The first polarisation lies at 13° from a and the last perpendicular to the ab plane, 76° apart. In between, the strongest absorption falls back to 0.29 per μm, at 5.44 eV.", "Up to 12 eV, the mean ε₂, smoothed, has peaks of 0.44 at 5.8 eV, 2.5 at 8.6 eV and 3.7 at 10.0 eV.", "The shift exceeds the gap that it corrects, so the strength of the absorption near the edge is uncertain. Where that absorption is strong, the index is uncertain too, even at long wavelengths. In a magnet one shift for all transitions is crude, and those within an ion's own shell, which colour many such crystals, are missing. Local fields would lower the index and the absorption most for light polarised perpendicular to its chains. If p, d or f levels of Pb form a band edge, spin–orbit coupling mixes them, which can brighten a weak or forbidden transition, though not one that parity forbids, and can shrink the spread between polarisations.", "A weaker band lies below the main absorption, and the onset at 1 per μm may be either's.", "The remaining notes are on the crystal's structure and ground state.", "The magnetic order is undecided, since the lowest states are too close to rank with confidence.", "The gap depends on the order: in r²SCAN+rVV10 and on the same k-points, another state, with opposed spins and no net moment, has a gap that is 0.50 eV wider."]}, "run_times": {"this_property": ["HSE06 single point with band energies (22 atoms, 30 k-points, bands at 7 k-points, spin-polarised): 52 s on 16 vCPUs (AMD EPYC).", "r²SCAN+rVV10 single point with independent-particle optics, 2 runs (22 atoms, 168 k-points, spin-polarised): 54 s (1 k-point for the optics, 30 empty bands) and 8.5 min (58 empty bands) on 16 vCPUs (AMD EPYC).", "Together these used 2.7 vCPU-hours."]}}